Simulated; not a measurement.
{"formula": "ScMgZn2", "space_group": "Fm-3m", "property": "phonon-limited electrical resistivity", "method": {"name": "Harmonic phonons and their coupling to the electrons by linear response in r²SCAN, without spin–orbit coupling, and then the Boltzmann equation, whose result our own script scales to the converged plasma energy", "program": "dft", "known_error": "In our tests it gave 0.35 to 1.6 times the measured resistivities of 37 compounds, and typically 0.85 times."}, "notes": ["Mg and Zn are ordered here on sites with like surroundings, over which a real sample may mix them at random. The resistivity is the ordered model's. Scattering by disorder is left out, and can far outweigh the phonons', so the disordered alloy's may be many times higher.", "The mesh of phonons stands for a supercell 14 Å wide. The electrons' smearing of 0.4 eV, with which the phonons were calculated, can hide a weak charge-density wave. For the sums over the Fermi surface, the phonons and their coupling were interpolated onto a much denser mesh.", "The wire is a square one along an edge of the cubic cell, whose walls scatter every electron diffusely. Wires in other directions may differ: in our two tests on cubic metals, they gave up to 7% more in NiAl, and about twice as much in ReO₃.", "In our tests on 20 superconductors, λ in r²SCAN was typically 1.5 times the value inferred from experiment."], "caution": "Some of these results are doubtful; see the notes after them.", "values": {"resistivity_300K_microohm_cm": 9.8, "resistivity_rise_300K_percent_per_K": 0.36, "resistivity_77K_microohm_cm": 1.6, "resistivity_of_8nm_wire_along_best_of_three_axes_300K_microohm_cm": 19, "current_weighted_mean_free_path_300K_nm": 13, "drude_lifetime_300K_fs": 16, "electronic_thermal_conductivity_by_wiedemann_franz_300K_W_per_m_K": 75, "plasma_energy_eV": 5.7, "root_mean_square_fermi_speed_1e6_m_per_s": 0.82, "states_of_both_spins_at_fermi_level_per_eV_per_atom": 0.32, "electron_phonon_coupling_lambda": 0.26, "transport_electron_phonon_coupling": 0.27, "phonon_energy_below_which_half_of_the_transport_coupling_lies_meV": 15, "phonon_energy_below_which_half_of_the_resistivity_at_77K_lies_meV": 12}, "structure": {"cell": {"a": 6.537}, "sites": [["Sc", "4a", 0, 0, 0], ["Mg", "4b", 0.5, 0.5, 0.5], ["Zn", "8c", 0.25, 0.25, 0.25]], "relaxed_in": "r²SCAN", "starting_structure": "a calculated one from the Open Quantum Materials Database"}, "ground_state": {"method": "r²SCAN", "program": "dft", "energy_above_hull_meV_per_atom": 0, "magnetic_order": "none"}, "notes_on_the_results": {"notes": ["In μΩ cm, the resistivity is 1207 times the transport coupling, λ_tr, over the square of the plasma energy in eV, times 0.96 for how fully 300 K excites the phonons, and times 0.99 for the rest: the current favours the states that scatter least, and the bands change within kT of the Fermi level. The rise with temperature and the value at 77 K are by Ziman's formula, which at 77 K lay 10 to 80% above the full Boltzmann equation in our tests.", "The mean free path isn't scaled to the converged plasma energy, and its convergence with the mesh for the Fermi surface wasn't checked. With an eighth of the points on the mesh for the Fermi surface, the resistivity comes out within 1%, and the wire's differs by under 1%. The full mesh's density of states is within 3% of the converged one. The phonons' own mesh wasn't refined. The phonons were calculated directly at none of the wavevectors that would double the primitive cell, so an instability there could be missed."]}, "run_times": {"this_property": ["r²SCAN single point (4 atoms, 5×5×5 k-mesh): 4 s on 4 vCPUs (Intel Xeon).", "r²SCAN relaxation, 2 runs (4 atoms): 5 s (8×8×8 k-mesh, 3 steps) and 8 s (15×15×15 k-mesh, 2 steps) on 4 vCPUs (Intel Xeon).", "r²SCAN DFPT electron–phonon coupling with its ground state, Boltzmann resistivity and Eliashberg equations (4 atoms, 9×9×9 k-mesh, 3×3×3 q-mesh, 26×26×26 fine k- and q-mesh): 10 min on 16 vCPUs (Intel Xeon).", "Together these used 2.7 vCPU-hours."]}}